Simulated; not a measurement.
{"series": "The residual resistivity of NiSi2 (fluorite) with Cl on sites of Si", "what_changes": "their number", "about": "These values are gathered from the members' own records, and the series may have further members that aren't given here. A pair of members is compared in the methods that have both. The methods disagree on it if two put it in opposite orders, each by more than any stated margin, and it's otherwise too close to tell if one is within that margin. Signs are counted likewise. A percentage is null where the mean size is within the margin. Agreement between methods doesn't show that they're right.", "quantities": [{"quantity": "the residual resistivity, in µΩ·cm", "methods_and_checks": ["The Kubo–Greenwood formula on plane-wave DFT in VASP, with our own extrapolation from an added scattering rate η to none, in three random supercells of about 200 sites, with their atoms at rest after relaxations by a learned potential and then PBEsol. The cells' scatter leaves a value unsure by several per cent or more, in all the methods alike, so close members' order is unsure. We didn't calculate whether a crystal would hold so much disorder. We compared about 680 of our results with about 3 defects for each 100 sites, in PBEsol, with the dilute limit by another method and program, which they needn't match exactly. In hosts with ample carriers, about 530 defects with no spin gave a median of 0.99 times that limit, with four fifths between 0.78 and 1.22 times, and all between 0.3 and 2.5. Another 70 weak scatterers, whose limit is under 5 µΩ·cm, gave 0.8 to 2.3 times, and 34 that were run with spin 0.2 to 1.9. In semimetals and other hosts with few carriers, 46 gave 0.1 to 3.3 times. That leaves out the cases that we call unresolved and ten whose guests lay in another place, and no larger amount was compared. The functionals share these errors, so their spread is no bound on them. This method narrowly passed its lab check on crystals. r²SCAN (or PBEsol, for three with moments) was off by a factor of 1.32 on average, where our limit for passing is 1.35, against the measured residual resistivities of 21 crystals with 2 to 26% of vacancies or solutes. It gave 0.6 to 1.3 times the measured value, but 3.5 times for one nitride whose perfect crystal is unstable. It put in the right order all ten pairs that differ only in amount, and whose measured values differ by over 20%. None had interstitials or exchanged atoms, and none was of NiAl, TiN, Ru, Mo, Rh or Ir."], "members": [{"member": "2.9 for each 100 of all its sites, which is 4% of its Si sites", "note": "In the relaxation up to 7 of a cell's atoms on sites moved by over 0.6 Å, so many of its defects may have changed their form, and the name says only how they began.", "r²SCAN": 68.6, "PBEsol": 60.8, "LDA": 59.8}, {"member": "5.8 for each 100 of all its sites, which is 9% of its Si sites", "note": "In the relaxation up to 16 of a cell's atoms on sites moved by over 0.6 Å, so many of its defects may have changed their form, and the name says only how they began.", "r²SCAN": 136.0, "PBEsol": 119.0, "LDA": 115.0}, {"member": "12.1 for each 100 of all its sites, which is 18% of its Si sites", "note": "In the relaxation up to 38% of a cell's atoms on sites moved by over 0.6 Å, so the lattice has partly rebuilt itself, and the name says only how it began. A cell changed its shape by 7%, which a film's surroundings might not allow.", "r²SCAN": 234.0, "PBEsol": 208.0, "LDA": 203.0}], "agreement": {"margin": 2.0, "all methods": {"on_each_member's_sign": {"agree": 3, "disagree": 0}, "on_each_pair's_order": {"agree": 3, "disagree": 0}}, "PBEsol against r²SCAN": {"on_each_member's_sign": {"agree": 3, "disagree": 0}, "on_each_pair's_order": {"agree": 3, "disagree": 0}, "mean_difference": -16.9, "mean_absolute_difference_as_percent_of_the_mean_size": 11.6, "mean_absolute_difference_in_changes_between_members_as_percent_of_their_mean_size": 11.0}, "LDA against r²SCAN": {"on_each_member's_sign": {"agree": 3, "disagree": 0}, "on_each_pair's_order": {"agree": 3, "disagree": 0}, "mean_difference": -20.3, "mean_absolute_difference_as_percent_of_the_mean_size": 13.9, "mean_absolute_difference_in_changes_between_members_as_percent_of_their_mean_size": 13.4}}}]}